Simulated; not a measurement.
{"formula": "Mn3O4", "space_group": "I4_1/a", "property": "electronic permittivity and Born charges", "method": {"name": "HSE06 perturbation theory, with the ions held, on the structure from r²SCAN+U (U = 1.7 eV on Mn), in its magnetic order and averaged over that order's domains", "program": "dft", "known_error": "In our tests of HSE06 on 15 magnetic insulators, beside four in which it gave no value or didn't finish, the electronic permittivity was typically 6% from the measured one, and no crystal's mean error was much over 10%, except in two compounds of Eu, whose values were 20 and 51% too high."}, "notes": ["The indices and the reflectance, at normal incidence, hold well below the gap and above the vibrations, and the polarisability is by Clausius and Mossotti's relation. A single permittivity is a mean over directions, and the single index and the reflectance follow from the mean electronic permittivity. The principal indices are listed lowest first, and the birefringence is their spread.", "Tensors have x along a and y in the plane of a and b, and a Born tensor is that of the atom at its site's listed position, with a row for each direction of the field. An element's sites are numbered in the structure's order.", "The structure's stability wasn't tested in HSE06.", "The remaining notes are on the crystal's structure and ground state.", "In our tests on oxides, the gap in r²SCAN with a U missed measured ones by 0.5 eV on average, and was about as often too wide as too narrow.", "r²SCAN+U can choose the wrong magnetic order, or give one to a crystal that really has none."], "caution": "The crystal's structure or ground state is in some doubt; see the notes after the results.", "structure": {"origin_choice": 2, "cell": {"a": 6.148, "c": 8.298}, "sites": [["Mn", "4a", 0, 0.25, 0.125], ["Mn", "8d", 0, 0, 0.5], ["O", "16f", 0.0338, 0.0192, 0.7317]], "relaxed_in": "r²SCAN+U (U = 1.7 eV on Mn)", "starting_structure": "a guess, made by putting other elements into another crystal's structure, and relaxing or resizing it with learned potentials"}, "values": {"electronic_permittivity": 4.89, "refractive_index": 2.21, "principal_refractive_indices": [2.163, 2.163, 2.302], "birefringence": 0.139, "reflectance_below_the_gap": 0.142, "electronic_polarisability_Å3_per_formula_unit": 10.6, "electronic_permittivity_tensor": [[4.68, 0, 0], [0, 4.68, 0], [0, 0, 5.3]], "born_charges_e": [{"site": "Mn1", "mean": 2.39, "tensor": [[2.36, 0.09, 0], [-0.09, 2.36, 0], [0, 0, 2.46]]}, {"site": "Mn2", "mean": 3.13, "tensor": [[2.7, -0.51, 0.37], [-0.39, 3.29, 0.98], [-0.12, 1.1, 3.4]]}, {"site": "O", "mean": -2.16, "tensor": [[-1.97, -0.39, -0.21], [-0.4, -2.21, -0.08], [-0.18, -0.08, -2.31]]}]}, "measured": ["Measured on Mn3O4 (hausmannite, I41/amd): refractive index 2.45.", "Measured on Mn3O4 (tetragonal, I41/amd): refractive index 2.46 (293 K).", "Measured on Mn3O4 (I41/amd): refractive index 2.46.", "Measured on Mn3O4 (hausmannite, I41/amd): size of the birefringence 0.31 (at 589 nm, uniaxial negative)."], "ground_state": {"method": "r²SCAN+U", "program": "dft", "energy_above_hull_meV_per_atom": 13, "magnetic_order": "antiferromagnetic"}, "notes_on_the_results": {"notes": ["The remaining notes are on the crystal's structure and ground state.", "The crystal lies 13 meV per atom above another structure of this formula, a measured one (COD 9001963) in space group I4_1/amd.", "In its magnetic order, a distortion shifts atoms by up to 0.01 Å, which is averaged out in the structure that is given."]}, "run_times": {"this_property": ["HSE06 single point (28 atoms, 18 k-points, spin-polarised): 5.5 min on 16 vCPUs (AMD EPYC).", "HSE06 DFPT permittivity and Born charges with their ground state (28 atoms, 18 k-points, further k-points of its own for the field's response, spin-polarised): 17 min on 32 vCPUs (Intel Xeon).", "Together these used 11 vCPU-hours."]}}